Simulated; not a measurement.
{"title": "Selective deposition: a molecule's loss from a full layer of hexyne [3-hexyne] on amorphous Ta₂O₅ with 4.7 OH per nm², by H₂ [hydrogen]", "notation": "A star marks what is bound to the surface. Where an atom or a bond is called the face's, it may be the layer's.", "scope": "Only a few sorts of loss were searched, and “the by-product” is whatever leaves the layer. No other isomer of what leaves was searched.", "series": [{"series": "Selective deposition: a molecule's loss from a layer of hexyne [3-hexyne] on each surface, by H₂ [hydrogen]", "what_changes": "the surface"}, {"series": "Selective deposition: a molecule's loss from a layer of each inhibitor on amorphous Ta₂O₅ with 4.7 OH per nm², by H₂ [hydrogen]", "what_changes": "the inhibitor"}, {"series": "Selective deposition: a molecule's loss from a layer of hexyne [3-hexyne] on amorphous Ta₂O₅ with 4.7 OH per nm², by each co-reactant", "what_changes": "the co-reactant"}], "method": {"slab": "The slab was cut from a glass that the learned potential PET-MAD-S 1.6 quenched from the melt, and that r²SCAN+rVV10 relaxed to zero stress. Its lower part is held, and carries three split water molecules. That potential placed the water, and annealed the slab, and r²SCAN+rVV10 then chose among several forms. It carries a layer of C₆H₁₁ from hexyne, held by C–O bonds, in place of some of the face's H (hexyne + H* → C₆H₁₁*), with 4 in the cell, or 3.1 per nm². Learned potentials proposed that packing, and it's full by our own criterion. For each sort of loss up to three molecules were tried, from the half that the potential finds better held (or the nearest pairs, for a disulfide), and the easiest is given. A weaker one may go sooner, and the last ones later. For this record DFT relaxed all but the 49 held atoms of the slab's 166 (Ta₂₄C₂₄H₅₂O₆₆), in a periodic cell of 11.13 by 11.42 Å at 92° (1.27 nm²) that is 32.5 Å high.", "dft": "Plane-wave PAW DFT, with a cutoff of 540 eV (around which the plane waves fade out), the Γ point alone, Gaussian smearing of 0.01 eV and a dipole correction. Each gas is one molecule in a box, at the same cutoff. Structures were converged on r²SCAN+rVV10's own forces, to 0.03 eV/Å unless a doubt says otherwise, by our optimiser, in which a learned potential only chooses the next point. Each energy is then a single point with a search for lower electronic states, magnetic ones included. The values in HSE06-D3(BJ), optB88-vdW, rev-vdW-DF2 and ωB97M-V are such single points on r²SCAN+rVV10's structures, and not those methods' own minima or saddles. ωB97M-V was run only where r²SCAN+rVV10 gives the slab a gap of over 1.2 eV in all the states concerned.", "search_for_poses": "The bound state is the lowest unreacted one that the searches for reactions met, so only places near the reacting sites were tried.", "search_for_reactions": "The sorts of reaction were chosen by rule, from the molecule's groups and the face's sites. Each was searched with the potential PET-MAD (PET-MAD-S 1.6, learned from r²SCAN without spin), with D3(BJ) added, from many docked starts at a few sites of each kind, by climbing from half-made bonds and by driving them. DFT followed the likeliest paths of the likeliest sorts, going by their tops and by how firmly their products are held. A product is its own path's, and a lower one may lie at another site. A saddle has a negative curvature in DFT, and was followed down on both sides. No barrier was searched for between the gas, the bound state and a path's own start. A lower path, or another reaction altogether, may exist.", "warnings": "The optimiser's points go through the program's interface for dynamics, which can warn of a trajectory's energy whenever the search jumps to an unrelated structure. A real change of electronic state at a given structure shows against its single point, and is then listed as a doubt.", "states": "All of these are r²SCAN+rVV10's, unless a key names another method. An atom's number is its place in the cell, and a bonded neighbour is any atom within about 1.3 times the sum of the covalent radii, which at a saddle can be a mere contact. Energies count from the surface before the step, with any arriving gas far away. An imaginary wavenumber is from DFT's curvature along a direction that the optimiser's model gave, so its size is a lower limit. A slab's gap and edges are those of the whole thin slab at its k-points, surface states and underside included, so they aren't the material's own. Where a molecule has no bound empty level, its LUMO is a state of its box. The dipole is the whole cell's, and is positive where its positive end is on top. Lists of vibrations hold the other atoms still, and so can give a smaller imaginary one. Positions are those of the molecule and the atoms that hold it, with the vacuum along +z."}, "known_errors": ["This method's transition states missed our check against measurements: r²SCAN+rVV10 put 18 of 19, mostly of small molecules on silicon and metals, lower against the gas than experiments do, and was off by 0.38 eV on average (76% of their mean size, or 3.7 decades in a rate at 250 °C), and rev-vdW-DF2 by 0.30 eV (59%). A second check judged r²SCAN+rVV10's mean errors by pass marks that we fixed beforehand. Its measurements are mostly of small molecules, and its desorptions mostly of weakly bound ones, near 200 K. The 55 free-energy barriers to desorption from metals were 22% off, mostly too high, which passes, but is no better than guessing one value for all (rev-vdW-DF2 was 30% off, mostly too low, and misses). Without Au and Ag r²SCAN+rVV10's error is 32%, which would miss. The 31 on bare oxides and graphite were 18% off, which passes (rev-vdW-DF2 was 29% off, and misses). The 20 prefactors of desorption were 1.5 decades off, mostly too high, which only just passes, but is no better than guessing one value for all. The 16 free-energy barriers to a first reaction on metals were 26% off, mostly too low, which misses (rev-vdW-DF2 was 26% off, mostly too low, and misses). The 14 free-energy barriers to a layer's decomposition on metals were 51% off, mostly too high, which misses, and is no better than guessing one value for all (rev-vdW-DF2 was 50% off, and misses). The worst was four times too high, in a perfect layer that left its fragments no free site, and 3 more layers gave no value. The 10 chances that a precursor reacts at a collision were 4.2 decades off, too high in 8, which misses, and is no better than guessing one value for all (rev-vdW-DF2 was 4.0 decades off, too high in 8, and misses). About half of those references are our estimates from the dose that saturates a face, whereas the calculation is for its best site. The 12 chances that H₂ or CH₄ reacts at a collision with a metal were 1.6 decades off, too high in 12, which passes (rev-vdW-DF2 was 1.0 decades off, too high in 10, and passes). The 43 full layers' densities were 27% off, which misses. On metals the outcome was right for 42 of 43 molecules that react on heating, and 18 of 27 that leave whole, which misses. Another 5 of its slowest cases hadn't ended. No rate was checked for a precursor of Mo, Ru or Hf, on a native oxide, or for any precursor on a layer.", "Outside the rates, energies are electronic ones, extrapolated to no smearing, with no zero-point, thermal or entropy terms and no spin–orbit coupling. They hold for this slab and coverage, and the slab's size wasn't varied for this case.", "The layer is one small, perfect patch, and its neighbours' rearranging adds noise to every energy. A molecule beside a gap, a step or an earlier loss may go much sooner. One that has made further bonds to the face or to its neighbours, which this layer leaves out, may go much later.", "These are calculated steps on ideal slabs, and no forecast of whether or where a film grows, even where the methods agree. A rule that we built on such steps called 22 of 50 published cases of selective deposition rightly (44%), where always saying “no selectivity” gets 25.", "The Ta₂O₅ slab isn't in its lowest form. The values here count from the slab as it was prepared, unless they say otherwise."], "doubts": ["This is one patch of 1.3 nm² of one glass, whose sites differ from each other and from other patches'.", "The C₆H₁₂O that leaves is the enol. The ketone wasn't searched, and may leave sooner."], "binding": {"value": {"quantity": "adsorption energy, which is negative where it binds. With its sign turned it's the barrier to desorption, if none lies in the way of adsorption", "eV": {"r²SCAN+rVV10": -0.07, "HSE06-D3(BJ)": -0.03, "optB88-vdW": -0.08, "rev-vdW-DF2": -0.03, "ωB97M-V": -0.1}, "agreement": "The slab's 5 methods with dispersion agree on the sign, and span 0.07 eV, about a value near zero."}, "held_by": "no bond or hydrogen bond, going by distances", "shortest_distances_Å": {"its H to the face's C": 2.87}, "states": {"the surface alone": {"bonded_neighbours_Å": {"C119": "H116 1.09, C120 1.34, C118 1.49", "H166": "C156 1.09"}, "bader_charges_e": {"C119": -0.02, "H166": 0.0}, "gap_eV": {"r²SCAN+rVV10": 2.19, "HSE06-D3(BJ)": 2.98}, "band_edges_from_the_vacuum_eV": {"r²SCAN+rVV10": {"highest_filled": -4.75, "lowest_empty": -2.56}, "HSE06-D3(BJ)": {"highest_filled": -5.24, "lowest_empty": -2.26}}, "dipole_e_Å": 0.59}, "the free molecule": {"bonded_neighbours_Å": {"H167": "H168 0.74", "H168": "H167 0.74"}, "bader_charges_e": {"H167": 0.0, "H168": 0.0}, "homo_lumo_gap_eV": {"r²SCAN+rVV10": 10.91, "HSE06-D3(BJ)": 11.49}}, "the bound molecule": {"bonded_neighbours_Å": {"C119": "H116 1.09, C120 1.34, C118 1.50", "H166": "C156 1.09", "H167": "H168 0.74", "H168": "H167 0.74"}, "bader_charges_e": {"C119": -0.02, "H166": 0.0, "H167": -0.02, "H168": 0.02, "sum over the atoms from the gas": -0.01}, "gap_eV": {"r²SCAN+rVV10": 2.16, "HSE06-D3(BJ)": 2.96}, "dipole_e_Å": 0.58}}, "vibrations": {"method": "r²SCAN+rVV10, harmonic, with imaginary wavenumbers written as negative", "moving_atoms": "H2", "zero_point_energy_less_the_reactants_eV": 0.05, "wavenumbers_per_cm": [4365, 256, 222, 123, 122, 106]}, "positions_Å": "H116 4.30 9.35 18.97; C118 2.56 9.43 20.33; C119 3.26 9.05 19.07; C120 2.69 8.44 18.01; C156 7.31 6.80 18.42; H166 6.53 7.35 18.94; H167 4.75 6.48 21.05; H168 4.40 6.84 20.50"}, "reactions": [{"sort": "the group's replacement by the co-reactant", "equation": "C₆H₁₁O* + H₂ → C₆H₁₂O + H*", "reacting_bonds": {"where_the_path's_search_began": "at a Ta atom bonded to six O, for the first molecule that was tried", "bonds_to_form": ["H168–O97", "H167–Ta83"], "bonds_to_break": ["H167–H168"], "bonds_free_to_break_or_stay": ["O97–Ta83"]}, "outcome": "One saddle was found on the path.", "values": [{"quantity": "barrier, from the bound molecule to the highest saddle", "eV": {"r²SCAN+rVV10": 1.84, "HSE06-D3(BJ)": 1.86, "optB88-vdW": 1.97, "rev-vdW-DF2": 1.91, "ωB97M-V": 1.94}, "agreement": "The slab's 5 methods with dispersion span 0.13 eV, or 7% of r²SCAN+rVV10's value."}, {"quantity": "energy of the highest saddle, from the reactants apart", "eV": {"r²SCAN+rVV10": 1.76, "HSE06-D3(BJ)": 1.82, "optB88-vdW": 1.89, "rev-vdW-DF2": 1.88, "ωB97M-V": 1.84}, "agreement": "The slab's 5 methods with dispersion agree on the sign, and span 0.13 eV, or 7% of r²SCAN+rVV10's value."}, {"quantity": "reaction energy with all the products on the surface, from the reactants apart", "eV": {"r²SCAN+rVV10": 1.41, "HSE06-D3(BJ)": 1.33, "optB88-vdW": 1.45, "rev-vdW-DF2": 1.45, "ωB97M-V": 1.31}, "agreement": "The slab's 5 methods with dispersion agree on the sign, and span 0.14 eV, or 10% of r²SCAN+rVV10's value."}, {"quantity": "reaction energy with the by-product in the gas, from the reactants apart", "eV": {"r²SCAN+rVV10": 2.12, "HSE06-D3(BJ)": 2.05, "optB88-vdW": 2.4, "rev-vdW-DF2": 2.1, "ωB97M-V": 2.04}, "agreement": "The slab's 5 methods with dispersion agree on the sign, and span 0.36 eV, or 17% of r²SCAN+rVV10's value."}, {"quantity": "desorption energy of the by-product, which includes the surface's relaxation afterwards, with no barrier searched for", "eV": {"r²SCAN+rVV10": 0.71, "HSE06-D3(BJ)": 0.72, "optB88-vdW": 0.95, "rev-vdW-DF2": 0.65, "ωB97M-V": 0.73}, "agreement": "The slab's 5 methods with dispersion agree on the sign, and span 0.30 eV, or 42% of r²SCAN+rVV10's value."}], "states": [{"state": "the path's start", "is": "a minimum", "energy_eV": -0.04, "lengths_Å": {"H168–O97": 3.55, "H167–Ta83": 5.77, "H167–H168": 0.74, "O97–Ta83": 1.91}}, {"state": "the saddle", "is": "a saddle", "energy_eV": 1.76, "lengths_Å": {"H168–O97": 1.21, "H167–Ta83": 1.99, "H167–H168": 1.0, "O97–Ta83": 2.24}, "angles_deg": {"H167–H168–O97": 151, "Ta83–O97–H168": 67, "H168–H167–Ta83": 81, "O97–Ta83–H167": 60}, "imaginary_wavenumber_per_cm": 841, "bonded_neighbours_Å": {"Ta83": "O80 1.87, O70 1.90, O73 1.98, O84 2.07, O64 2.11, O97 2.24, H167 1.99, H168 2.09", "O97": "H168 1.21, C120 1.37, Ta83 2.24", "H167": "H168 1.00, Ta83 1.99", "H168": "H167 1.00, O97 1.21, Ta83 2.09"}, "bader_charges_e": {"Ta83": 2.99, "O97": -1.19, "H167": -0.39, "H168": 0.42}, "gap_eV": {"r²SCAN+rVV10": 2.07, "HSE06-D3(BJ)": 2.87}, "dipole_e_Å": 0.55}, {"state": "the path's end", "is": "a minimum", "energy_eV": 1.41, "lengths_Å": {"H168–O97": 0.98, "H167–Ta83": 1.84, "H167–H168": 1.61, "O97–Ta83": 3.59}, "bonded_neighbours_Å": {"Ta83": "H167 1.84, O80 1.86, O70 1.87, O73 1.97, O64 2.09, O84 2.10", "O97": "H168 0.98, C120 1.37", "H167": "Ta83 1.84", "H168": "O97 0.98"}, "bader_charges_e": {"Ta83": 2.94, "O97": -1.18, "H167": -0.52, "H168": 0.58}, "gap_eV": {"r²SCAN+rVV10": 1.85, "HSE06-D3(BJ)": 2.72}, "dipole_e_Å": 0.38}, {"state": "the surface after the step", "is": "a minimum", "lengths_Å": {"H167–Ta83": 1.82}, "bonded_neighbours_Å": {"Ta83": "H167 1.82, O80 1.85, O70 1.88, O73 2.00, O64 2.09, O84 2.11", "H167": "Ta83 1.82"}, "bader_charges_e": {"Ta83": 2.93, "H167": -0.51}, "gap_eV": {"r²SCAN+rVV10": 2.05, "HSE06-D3(BJ)": 2.85}, "band_edges_from_the_vacuum_eV": {"r²SCAN+rVV10": {"highest_filled": -4.98, "lowest_empty": -2.93}, "HSE06-D3(BJ)": {"highest_filled": -5.47, "lowest_empty": -2.62}}, "dipole_e_Å": 0.36}, {"state": "the leaving gas", "is": "a molecule of C₆H₁₂O", "lengths_Å": {"H168–O97": 0.96}, "bonded_neighbours_Å": {"O97": "H168 0.96, C120 1.37", "H168": "O97 0.96"}, "bader_charges_e": {"O97": -1.15, "H168": 0.57}, "homo_lumo_gap_eV": {"r²SCAN+rVV10": 5.0, "HSE06-D3(BJ)": 5.31}}], "vibrations_at_its_top": {"method": "r²SCAN+rVV10, harmonic, with imaginary wavenumbers written as negative", "moving_atoms": "C6H13O2", "zero_point_energy_less_the_reactants_eV": 0.14, "wavenumbers_per_cm": [3167, 3132, 3123, 3087, 3085, 3081, 3054, 3051, 3008, 3004, 2986, 1897, 1791, 1692, 1496, 1493, 1487, 1468, 1464, 1453, 1398, 1387, 1377, 1335, 1311, 1289, 1282, 1281, 1210, 1139, 1084, 1080, 1067, 1038, 1025, 997, 933, 859, 847, 817, 793, 766, 639, 589, 546, 505, 422, 342, 323, 315, 300, 276, 249, 235, 186, 157, 125, 111, 96, 79, 57, 54, -835]}, "positions_Å": {"the saddle": "Ta83 4.03 8.53 15.16; O97 2.47 8.36 16.76; H116 4.00 9.73 18.34; C117 3.18 10.52 20.89; C118 2.63 10.95 19.53; C119 2.94 9.95 18.46; C120 2.07 9.32 17.67; C121 0.59 9.50 17.60; C122 0.16 10.08 16.26; H123 3.00 11.28 21.65; H124 4.26 10.35 20.83; H125 2.72 9.59 21.22; H126 3.08 11.91 19.26; H127 1.56 11.13 19.61; H128 0.13 8.51 17.72; H129 0.25 10.13 18.42; H130 0.46 9.44 15.43; H131 0.59 11.07 16.09; H132 -0.92 10.20 16.24; H167 4.43 7.51 16.82; H168 3.51 7.82 17.05", "the surface after the step": "O64 5.58 7.20 15.26; O70 2.86 10.06 15.02; O73 4.89 9.02 13.34; O80 2.91 7.18 14.60; Ta83 4.02 8.59 15.08; O84 5.52 9.73 16.03; H167 3.83 8.20 16.85"}}, {"sort": "the group's removal with the co-reactant", "equation": "C₆H₁₁* + H₂ → C₆H₁₂ + H*", "reacting_bonds": {"where_the_path's_search_began": "with its hydrogen going to an O atom bonded to one C and one Ta, for the second molecule that was tried", "bonds_to_form": ["C103–H167", "H168–O96"], "bonds_to_break": ["H167–H168", "C103–O96"]}, "outcome": "One saddle was found on the path.", "values": [{"quantity": "barrier, from the bound molecule to the highest saddle", "eV": {"r²SCAN+rVV10": 3.16, "HSE06-D3(BJ)": 3.18, "optB88-vdW": 3.21, "rev-vdW-DF2": 3.1}, "agreement": "The slab's 4 methods with dispersion span 0.11 eV, or 3% of r²SCAN+rVV10's value."}, {"quantity": "energy of the highest saddle, from the reactants apart", "eV": {"r²SCAN+rVV10": 3.09, "HSE06-D3(BJ)": 3.15, "optB88-vdW": 3.13, "rev-vdW-DF2": 3.07}, "agreement": "The slab's 4 methods with dispersion agree on the sign, and span 0.08 eV, or 3% of r²SCAN+rVV10's value."}, {"quantity": "reaction energy with all the products on the surface, from the reactants apart", "eV": {"r²SCAN+rVV10": -0.62, "HSE06-D3(BJ)": -0.6, "optB88-vdW": -0.45, "rev-vdW-DF2": -0.45}, "agreement": "The slab's 4 methods with dispersion agree on the sign, and span 0.17 eV, or 27% of r²SCAN+rVV10's value."}, {"quantity": "reaction energy with the by-product in the gas, from the reactants apart", "eV": {"r²SCAN+rVV10": 0.3, "HSE06-D3(BJ)": 0.46, "optB88-vdW": 0.76, "rev-vdW-DF2": 0.37}, "agreement": "The slab's 4 methods with dispersion agree on the sign, and span 0.46 eV, or 153% of r²SCAN+rVV10's value."}, {"quantity": "desorption energy of the by-product, which includes the surface's relaxation afterwards, with no barrier searched for", "eV": {"r²SCAN+rVV10": 0.91, "HSE06-D3(BJ)": 1.06, "optB88-vdW": 1.21, "rev-vdW-DF2": 0.83}, "agreement": "The slab's 4 methods with dispersion agree on the sign, and span 0.38 eV, or 42% of r²SCAN+rVV10's value."}], "states": [{"state": "the saddle", "is": "a saddle", "energy_eV": 3.09, "lengths_Å": {"C103–H167": 1.69, "H168–O96": 1.05, "H167–H168": 1.36, "C103–O96": 1.5}, "angles_deg": {"H168–H167–C103": 72, "O96–C103–H167": 80, "H167–H168–O96": 118, "C103–O96–H168": 89}, "imaginary_wavenumber_per_cm": 1188, "bonded_neighbours_Å": {"O96": "H168 1.05, C103 1.50, Ta76 2.13", "C103": "C102 1.36, C104 1.51, O96 1.50", "H167": "none", "H168": "O96 1.05"}, "bader_charges_e": {"O96": -1.17, "C103": 0.3, "H167": -0.36, "H168": 0.54}, "gap_eV": {"r²SCAN+rVV10": 0.41, "HSE06-D3(BJ)": 0.93}, "dipole_e_Å": 0.28}, {"state": "the path's end", "is": "a minimum", "energy_eV": -0.62, "lengths_Å": {"C103–H167": 1.09, "H168–O96": 0.97, "H167–H168": 3.0, "C103–O96": 3.17}, "bonded_neighbours_Å": {"O96": "H168 0.97, Ta76 1.92", "C103": "H167 1.09, C102 1.33, C104 1.50", "H167": "C103 1.09", "H168": "O96 0.97"}, "bader_charges_e": {"O96": -1.18, "C103": -0.04, "H167": 0.0, "H168": 0.6}, "gap_eV": {"r²SCAN+rVV10": 2.39, "HSE06-D3(BJ)": 3.2}, "dipole_e_Å": 0.57}, {"state": "the surface after the step", "is": "a minimum", "lengths_Å": {"H168–O96": 0.96}, "bonded_neighbours_Å": {"O96": "H168 0.96, Ta76 1.93", "H168": "O96 0.96"}, "bader_charges_e": {"O96": -1.18, "H168": 0.59}, "gap_eV": {"r²SCAN+rVV10": 2.44, "HSE06-D3(BJ)": 3.25}, "band_edges_from_the_vacuum_eV": {"r²SCAN+rVV10": {"highest_filled": -4.91, "lowest_empty": -2.47}, "HSE06-D3(BJ)": {"highest_filled": -5.41, "lowest_empty": -2.16}}, "dipole_e_Å": 0.65}]}], "rates": {"about": "Rates are by transition-state theory, from each named method's energies on r²SCAN+rVV10's structures, with a value for each temperature. The spread is the range of the methods' logarithms. rev-vdW-DF2 and optB88-vdW are close kin, so their agreement shows little. Gases are ideal, with their translation, rigid rotation, symmetry number and spin. Calculated vibrations are r²SCAN+rVV10's harmonic ones, of the whole molecule and of the surface's light atoms that it engages. A small imaginary one counts as real, and any under 50 cm⁻¹ is raised to that. Estimated vibrations come from a rule of ours, which turns a gas's rigid motions into soft vibrations and is fitted to calculated ones, so their prefactors are only typical ones. On 919 calculated states, most of them outside that fit, it misses the free energy's thermal part by 12% on average (about 13-fold in a rate at 280 °C), and by far more with bulky ligands, so it's shifted to match a like calculated state where there is one. Every site is taken to cover 0.2 nm², to match the calculated one, to ignore its neighbours and to trap each molecule that strikes it while it's empty. Desorption follows from that by detailed balance. “At once” marks a constant over kT/h, about 10¹³ s⁻¹, where this theory fails and no spread is given. A reaction's rate is how fast an unreacted site is converted for good, if that were its only reaction. A layer's group that leaves as a molecule counts as lost only once it's in the gas. The rate includes the wait for a molecule, so it can't exceed the collisions, and methods that all reach that limit may still differ on the barrier. Tunnelling, other conformers and a weakly bound molecule's free gliding are left out, so the spread isn't the whole error. These are single steps on an ideal face, and not rates of growth.", "celsius": [150, 250, 350, 450], "gas_pressure_Pa": 10, "log10_collisions_with_a_site_per_second": [5.3, 5.2, 5.2, 5.1], "the_whole_molecule": {"vibrations": "calculated", "entropy_of_adsorption_J_per_mol_K_at_250_C_and_1_bar": -69, "desorption": {"log10_prefactor_per_second_at_250_C": 12.6, "arrhenius_activation_energy_eV_at_250_C": {"ωB97M-V": 0.01}, "log10_rate_constant_per_second": {"r²SCAN+rVV10": [12.8, 12.8, 12.8, 12.7], "rev-vdW-DF2": ["at once", "at once", 13.1, 13.0], "optB88-vdW": [12.7, 12.7, 12.7, 12.6], "HSE06-D3(BJ)": ["at once", "at once", 13.1, 13.0], "ωB97M-V": [12.5, 12.5, 12.5, 12.5], "spread": [null, null, 0.6, 0.5]}}, "log10_share_of_sites_taken_if_it_did_not_react": {"r²SCAN+rVV10": [-7.6, -7.6, -7.6, -7.6], "rev-vdW-DF2": [-8.0, -7.9, -7.9, -7.8], "optB88-vdW": [-7.4, -7.5, -7.5, -7.5], "HSE06-D3(BJ)": [-8.0, -8.0, -7.9, -7.8], "ωB97M-V": [-7.2, -7.3, -7.4, -7.4], "spread": [0.8, 0.7, 0.5, 0.4]}}, "reactions": [{"equation": "C₆H₁₁O* + H₂ → C₆H₁₂O + H*", "vibrations": "calculated", "over_its_transition_state_from_the_bound_molecule": {"log10_prefactor_per_second_at_250_C": 9.7, "arrhenius_activation_energy_eV_at_250_C": {"r²SCAN+rVV10": 1.83, "rev-vdW-DF2": 1.9, "optB88-vdW": 1.96, "HSE06-D3(BJ)": 1.85, "ωB97M-V": 1.93}, "log10_rate_constant_per_second": {"r²SCAN+rVV10": [-12.1, -7.9, -5.1, -3.1], "rev-vdW-DF2": [-13.0, -8.7, -5.7, -3.6], "optB88-vdW": [-13.7, -9.2, -6.2, -4.0], "HSE06-D3(BJ)": [-12.4, -8.2, -5.3, -3.3], "ωB97M-V": [-13.3, -8.9, -5.9, -3.8], "spread": [1.6, 1.3, 1.1, 0.9]}}, "log10_reverse_rate_constant_per_second": {"r²SCAN+rVV10": [8.8, 9.4, 9.9, 10.2], "rev-vdW-DF2": [7.9, 8.7, 9.3, 9.7], "optB88-vdW": [7.8, 8.6, 9.2, 9.6], "HSE06-D3(BJ)": [7.1, 8.1, 8.7, 9.2], "ωB97M-V": [6.7, 7.8, 8.5, 9.0], "spread": [2.1, 1.6, 1.4, 1.2]}, "desorption_of_its_by_product": {"log10_prefactor_per_second_at_250_C": 18.2, "arrhenius_activation_energy_eV_at_250_C": {"r²SCAN+rVV10": 0.62, "rev-vdW-DF2": 0.56, "optB88-vdW": 0.86, "HSE06-D3(BJ)": 0.63, "ωB97M-V": 0.63}, "log10_rate_constant_per_second": {"r²SCAN+rVV10": [10.7, 12.2, "at once", "at once"], "rev-vdW-DF2": [11.5, 12.8, "at once", "at once"], "optB88-vdW": [7.9, 9.9, 11.2, 12.1], "HSE06-D3(BJ)": [10.7, 12.1, 13.1, "at once"], "ωB97M-V": [10.6, 12.1, 13.0, "at once"], "spread": [3.6, 2.9, null, null]}}, "log10_chance_that_a_colliding_molecule_reacts_before_it_leaves": {"r²SCAN+rVV10": [-24.9, -20.7, -17.9, -15.8], "rev-vdW-DF2": [-26.3, -21.8, -18.8, -16.6], "optB88-vdW": [-26.6, -21.9, -18.9, -16.7], "HSE06-D3(BJ)": [-25.7, -21.3, -18.4, -16.2], "ωB97M-V": [-25.8, -21.4, -18.5, -16.3], "spread": [1.7, 1.2, 1.0, 0.9]}, "log10_rate_per_site_per_second_if_it_were_the_only_reaction": {"r²SCAN+rVV10": [-19.7, -15.5, -12.7, -10.7], "rev-vdW-DF2": [-21.0, -16.6, -13.6, -11.5], "optB88-vdW": [-21.4, -16.7, -13.7, -11.5], "HSE06-D3(BJ)": [-20.4, -16.1, -13.2, -11.1], "ωB97M-V": [-20.6, -16.2, -13.3, -11.2], "spread": [1.7, 1.2, 1.0, 0.8]}}, {"equation": "C₆H₁₁* + H₂ → C₆H₁₂ + H*", "vibrations": "calculated and estimated", "over_its_transition_state_from_the_bound_molecule": {"log10_prefactor_per_second_at_250_C": 9.7, "log10_rate_constant_per_second": {"r²SCAN+rVV10": [-28.6, -21.2, -16.3, -12.7], "rev-vdW-DF2": [-27.8, -20.7, -15.8, -12.3], "optB88-vdW": [-29.1, -21.7, -16.7, -13.1], "HSE06-D3(BJ)": [-28.8, -21.4, -16.4, -12.8], "spread": [1.3, 1.0, 0.9, 0.8]}}, "log10_rate_per_site_per_second_if_it_were_the_only_reaction": {"r²SCAN+rVV10": [-36.1, -28.8, -23.9, -20.3], "rev-vdW-DF2": [-35.9, -28.6, -23.7, -20.1], "optB88-vdW": [-36.6, -29.2, -24.2, -20.6], "HSE06-D3(BJ)": [-36.8, -29.4, -24.3, -20.7], "spread": [0.9, 0.8, 0.6, 0.6]}}]}, "run_times": ["r²SCAN+rVV10 relaxation, with the learned potential PET-MAD choosing the steps, 12 runs (149 to 168 atoms): 72 to 641 s each on 16 vCPUs (AMD EPYC, Intel Xeon).", "r²SCAN+rVV10 single point, with a search for lower electronic states, 18 runs (149 to 168 atoms): 199 to 683 s each on 16 vCPUs (AMD EPYC, Intel Xeon).", "r²SCAN+rVV10 relaxation of a molecule in the DFT code, with the learned potential PET-MAD choosing the steps, 3 runs (2 to 19 atoms): 13 to 40 s each on 8 vCPUs (AMD EPYC).", "r²SCAN+rVV10 single point of a molecule in the DFT code, with a search for lower electronic states, 3 runs (2 to 19 atoms): 18 to 65 s each on 8 vCPUs (AMD EPYC, Intel Xeon).", "search for the step's paths with the learned potential PET-MAD and D3(BJ), 2 runs (168 atoms): 3,462 to 3,903 s each on 32 vCPUs (AMD EPYC, Intel Xeon).", "r²SCAN+rVV10 search for saddles and their ends in the DFT code, with the learned potential PET-MAD choosing the steps, 2 runs (168 atoms): 721 to 1,755 s each on 16 vCPUs (AMD EPYC).", "anneals by molecular dynamics, and relaxations with a learned potential, and not DFT, 2 runs (149 to 150 atoms): 58 to 63 s each on one shared H100.", "rev-vdW-DF2 single point of a molecule in the DFT code, with a search for lower electronic states, 3 runs (2 to 19 atoms): 10 to 261 s each on 8 vCPUs (AMD EPYC, Intel Xeon).", "optB88-vdW single point of a molecule in the DFT code, with a search for lower electronic states, 3 runs (2 to 19 atoms): 10 to 256 s each on 8 vCPUs (AMD EPYC, Intel Xeon).", "HSE06-D3(BJ) single point of a molecule in the DFT code, with a search for lower electronic states, 3 runs (2 to 19 atoms): 9 to 274 s each on 8 vCPUs (AMD EPYC, Intel Xeon).", "ωB97M-V single point of a molecule in the DFT code, with a search for lower electronic states, 2 runs (2 to 19 atoms): 25 to 182 s each on 8 vCPUs (AMD EPYC).", "rev-vdW-DF2 single point, with a search for lower electronic states (166 atoms): 99 s on 16 vCPUs (AMD EPYC).", "optB88-vdW single point, with a search for lower electronic states (166 atoms): 131 s on 16 vCPUs (Intel Xeon).", "HSE06-D3(BJ) single point, with a search for lower electronic states (166 atoms): 491 s on 16 vCPUs (AMD EPYC).", "ωB97M-V single point, with a search for lower electronic states (166 atoms): 1,668 s on 16 vCPUs (AMD EPYC).", "rev-vdW-DF2 single points on 4 structures in the DFT code, with a search for lower electronic states, 2 runs (168 atoms): 246 to 378 s each on 16 vCPUs (AMD EPYC).", "optB88-vdW single points on 4 structures in the DFT code, with a search for lower electronic states, 2 runs (168 atoms): 356 to 385 s each on 16 vCPUs (AMD EPYC, Intel Xeon).", "HSE06-D3(BJ) single points on 4 structures in the DFT code, with a search for lower electronic states, 2 runs (168 atoms): 1,810 to 5,668 s each on 16 vCPUs (AMD EPYC, Intel Xeon).", "ωB97M-V single points on 4 structures in the DFT code, with a search for lower electronic states (168 atoms): 6,555 s on 16 vCPUs (AMD EPYC).", "r²SCAN+rVV10 force constants by finite differences in the DFT code, 10 runs (149 to 168 atoms): 88 to 2,382 s each on 16 vCPUs (AMD EPYC, Intel Xeon).", "r²SCAN+rVV10 force constants by finite differences in the DFT code, 2 runs (2 to 19 atoms): 25 to 585 s each on 8 vCPUs (AMD EPYC)."]}